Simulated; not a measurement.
{"formula": "TiW3", "space_group": "P4/mmm", "property": "electron–phonon coupling and superconductivity", "method": {"name": "Harmonic phonons and their coupling to the electrons by linear response in r²SCAN, without spin–orbit coupling, and then the isotropic Eliashberg equations, with an assumed μ* of 0.13, the conventional value (arXiv:cond-mat/9604124), which we take at the phonons' root mean square energy", "program": "dft", "known_error": "In our tests on 39 superconductors it gave 0.3 to 5.5 times the measured transition temperature, and typically 1.3 times, on 20 its λ was typically 1.5 times the value inferred from experiment, and a few metals that hardly superconduct, or don't, got transitions of up to 12 K."}, "notes": ["The mesh of phonons stands for a supercell 13 Å wide. The electrons' smearing of 0.4 eV, with which the phonons were calculated, can hide a weak charge-density wave. For the sums over the Fermi surface, the phonons and their coupling were interpolated onto a much denser mesh.", "With an eighth of the points on the mesh for the Fermi surface, λ comes out within 1%, and the transition within 0.1 K. The full mesh's density of states is within 3% of the converged one. The phonons' own mesh wasn't refined. At q = (0.5, 0, 0), q = (0.5, 0, 0.5), q = (0.5, 0.5, 0) and q = (0.5, 0.5, 0.5) in the reciprocal axes of the cell that is given, where a distortion would double the primitive cell, the phonons are merely interpolated, so an instability there could be missed.", "Spin–orbit coupling is left out, which may matter with W.", "Our own script gets the gap at 0 K, which is Δ and not 2Δ, from the isotropic transition by Mitrović's fit, the coherence length from that gap, and the penetration depth from λ and the plasma energy, as means over directions for a crystal without defects."], "caution": "The crystal's structure or ground state is in some doubt; see the notes after the results.", "values": {"electron_phonon_coupling_lambda": 0.48, "lambda_by_the_element_that_moves": {"Ti": 0.12, "W": 0.36}, "three_lowest_branches_share_of_lambda_percent": 41, "most_strongly_coupled_share_of_the_zone_that_gives_half_of_lambda_percent": 36, "superconducting_temperature_K": 0.91, "superconducting_temperature_at_other_mu_star_K": {"0.10": 1.7, "0.16": 0.43}, "superconducting_temperature_anisotropic_K": 1.0, "superconducting_temperature_by_mcmillans_formula_K": 1.1, "superconducting_temperature_by_allen_and_dynes_formula_K": 1.1, "superconducting_gap_meV": 0.14, "gap_spread_percent": 46, "london_penetration_depth_nm": 33, "coherence_length_nm": 620, "sommerfeld_coefficient_with_phonon_enhancement_mJ_per_K2_per_mol_of_formula_units": 12, "states_of_both_spins_at_fermi_level_per_eV_per_atom": 0.85, "plasma_energy_eV": 7.2, "root_mean_square_fermi_speed_1e6_m_per_s": 0.6, "coupling_weighted_logarithmic_mean_phonon_energy_meV": 17, "coupling_weighted_root_mean_square_phonon_energy_meV": 21, "lambda_times_mean_square_phonon_energy_meV2": 220, "phonon_energy_below_which_half_of_lambda_lies_meV": 18, "highest_phonon_energy_meV": 38}, "structure": {"cell": {"a": 4.479, "c": 3.147}, "sites": [["Ti", "1a", 0, 0, 0], ["W", "1c", 0.5, 0.5, 0], ["W", "2e", 0, 0.5, 0.5]], "relaxed_in": "r²SCAN", "starting_structure": "a calculated one from the Alexandria database"}, "ground_state": {"method": "r²SCAN", "program": "dft", "energy_above_hull_meV_per_atom": 59, "magnetic_order": "none"}, "notes_on_the_results": {"notes": ["The anisotropic transition temperature is from equations that let the gap vary over the Fermi surface, and follow the density of states away from the Fermi level. At a quarter of that temperature, the middle 90% of the states at the Fermi level have gaps of 0.11 to 0.18 meV, a spread of 46% of their mean.", "The remaining notes are on the crystal's structure and ground state.", "Another structure of this formula, one built by analogy with a form of TiMo₃, in space group Immm, lies 36 meV per atom below the crystal."]}, "run_times": {"this_property": ["r²SCAN single point (4 atoms, 175 k-points): 5 s on 4 vCPUs (Intel Xeon).", "r²SCAN relaxation (4 atoms, 588 k-points, 4 steps): 13 s on 4 vCPUs (Intel Xeon).", "r²SCAN relaxation (4 atoms, 3,328 k-points, 4 steps): 9 s on 16 vCPUs (Intel Xeon).", "r²SCAN DFPT electron–phonon coupling with its ground state, Boltzmann resistivity and Eliashberg equations (4 atoms, 972 k-points, 36-point q-mesh, 18,432-point fine k- and q-mesh): 5.6 min on 60 vCPUs (Intel Xeon).", "Together these used 5.6 vCPU-hours."]}}